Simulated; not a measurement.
{"formula": "Ti2Pt2InAl", "space_group": "P-6m2", "property": "orbital make-up of the electronic states", "method": {"name": "r²SCAN, with Löwdin's projections of the states", "program": "our DFT code", "known_error": "In our tests on 61 crystals, our DFT code and VASP agreed within 0.05 eV on a centre and 1 point on a share nine times in ten, but another choice of orbitals often changes a share by 10 to 60% of itself, and typically moves a centre by 0.1 eV, or by 0.3 for an early metal's d and 0.7 for a metal's p."}, "notes": ["Our DFT code projects the states on free atoms' orbitals, made orthogonal by Löwdin's method, and our own script averages over energy, so counts and shares are approximate.", "A shell's centre is the mean energy of the middle 80% of its filled states, over all its element's atoms, and its marks are the means around their 10% and 90% points. Its count includes its share of the bonds, so a formally empty shell has one too.", "Energies are from the Fermi level, and states are counted down to −12 eV, or −17 for Ti 3d, In 5s, In 5p and Al 3p. A shell may have gaps between its marks, so its centre is a mean and needn't be a level. Weight in a distant band can pull a mark far out, and the centre too.", "Densities of states are of both spins, and are converged to about 5%, except beside narrow peaks and in dips. Those at the Fermi level are averaged over about 0.1 eV, so beside a steep edge they take in its tail.", "The rest of the states lies in shells that aren't named, such as most elements' outer s, or in no orbital, as between the atoms. Most metals' empty p shells aren't projected on, so their neighbours' counts and shares take in part of that weight.", "These states are calculated without spin–orbit coupling, which would split In 5p and Pt 5d.", "The remaining notes are on the crystal's structure and ground state.", "r²SCAN can give a metal moments that are too large, or that the real one lacks, and can choose the wrong order."], "values": {"filled_shells": {"Ti 3d": {"electrons_per_atom": 2.8, "centre_eV": -1.96, "lower_mark_eV": -5.2, "upper_mark_eV": -0.3}, "Pt 5d": {"electrons_per_atom": 9.0, "centre_eV": -3.99, "lower_mark_eV": -5.4, "upper_mark_eV": -2.4}, "In 5s": {"electrons_per_atom": 1.2, "centre_eV": -6.83, "lower_mark_eV": -9.1, "upper_mark_eV": -2.0}, "In 5p": {"electrons_per_atom": 2.5, "centre_eV": -3.63, "lower_mark_eV": -6.9, "upper_mark_eV": -0.7}, "Al 3p": {"electrons_per_atom": 2.5, "centre_eV": -3.49, "lower_mark_eV": -6.8, "upper_mark_eV": -0.8}}, "states_at_the_fermi_level_per_eV_per_atom": 0.54, "mean_states_per_eV_per_atom_in_ranges_from_the_fermi_level": {"−1.5 to 0 eV": 0.6, "−0.3 to 0 eV": 0.54, "0 to 0.3 eV": 0.69, "0 to 1.5 eV": 0.99}, "shares_at_the_fermi_level_percent": {"Ti 3d": 66, "Pt 5d": 13, "Al 3p": 7, "In 5p": 7, "In 5s": 1, "the rest": 7}, "states_at_the_fermi_level_per_eV_per_atom_of_its_element": {"Ti 3d": 1.07, "Pt 5d": 0.21, "In 5s": 0.019, "In 5p": 0.22, "Al 3p": 0.24}}, "structure": {"cell": {"a": 4.508, "c": 5.604}, "sites": [["Ti", "2g", 0, 0, 0.2395], ["Pt", "1c", "1/3", "2/3", 0], ["Pt", "1f", "2/3", "1/3", 0.5], ["In", "1d", "1/3", "2/3", 0.5], ["Al", "1e", "2/3", "1/3", 0]], "relaxed_in": "r²SCAN", "starting_structure": "a calculated one from the Open Quantum Materials Database"}, "ground_state": {"method": "r²SCAN", "program": "our DFT code", "energy_above_hull_meV_per_atom": 78, "magnetic_order": "antiferromagnetic"}, "notes_on_the_results": {"notes": ["Within 1.5 eV of the Fermi level the density of states, per eV and atom and averaged over about 0.1 eV, is highest (1.30) at +1.20 eV. Within 1.5 eV of the Fermi level it is lowest (0.43) at −0.50 eV."]}, "run_times": {"this_property": ["Our DFT code, r²SCAN single point with density of states (12 atoms, 9×9×9 k-mesh, 17×17×17 k-mesh for the density of states, spin-polarised): 2.6 min on 16 vCPUs (AMD EPYC)."]}}